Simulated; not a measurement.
{"formula": "CaLaNi17", "space_group": "R3m", "property": "plasma frequency and Fermi velocity", "method": {"name": "r²SCAN", "program": "The DFT code and BoltzTraP2 26.3.1", "known_error": "In our tests on 28 metals, its plasma frequencies missed the measured ones by 13% in the median and were mostly too high, most of all in the magnets Fe and FeSn, at 1.7 and 2.6 times the measured."}, "notes": ["BoltzTraP2 interpolated the bands from 2128 irreducible k-points. The sums over the Fermi surface are at 300 K, without spin–orbit coupling. The plasma frequency is Drude's, unscreened. All electrons are taken to have one mean free path λ, which isn't calculated. Correlations that make electrons heavier are left out.", "These are the figures of the magnetic order that is given, and can change much with that order.", "The remaining notes are on the crystal's structure and ground state.", "r²SCAN can give a metal moments that are too large, or that the real one lacks, and can choose the wrong order."], "values": {"plasma_frequency_eV": 3.14, "rms_fermi_velocity_1e5_m_per_s": 2.27, "resistivity_times_mean_free_path_1e-16_ohm_m2": 14.8, "lowest_plasma_frequency_eV": 3.0, "highest_plasma_frequency_eV": 3.39, "resistivity_times_mean_free_path_along_best_axis_1e-16_ohm_m2": 12.1, "resistivity_times_mean_free_path_along_worst_axis_1e-16_ohm_m2": 16.6, "spin_polarisation_of_current_percent": 41}, "structure": {"cell": {"a": 8.3, "c": 12.003}, "sites": [["Ca", "3a", 0, 0, -0.0003], ["La", "3a", 0, 0, 0.3152], ["Ni", "3a", 0, 0, 0.562], ["Ni", "3a", 0, 0, 0.7568], ["Ni", "9b", 0.1643, 0.8357, 0.8364], ["Ni", "9b", 0.1677, 0.8323, 0.4933], ["Ni", "9b", 0.1687, 0.8313, 0.1474], ["Ni", "18c", 0.0007, 0.2878, 0.6594]], "relaxed_in": "r²SCAN", "starting_structure": "a calculated one from the Alexandria database"}, "ground_state": {"method": "r²SCAN", "program": "dft", "energy_above_hull_meV_per_atom": 20, "magnetic_order": "ferromagnetic"}, "notes_on_the_results": {"notes": ["The plasma frequency is 3.00 eV in the ab plane and 3.39 along c, with a root mean square of 3.14.", "The resistivity times λ is 16.6 × 10⁻¹⁶ Ω m² in the ab plane and 12.1 along c, with a harmonic mean of 14.8.", "The mean plasma frequency is 2.64 eV for the majority spin and 1.71 eV for the minority spin, which add in squares. In these sums the two spins have 0.15 and 0.77 states per eV and atom, with root-mean-square velocities of 4.75 and 1.35 × 10⁵ m/s. With one relaxation time, the current's spin polarisation is 41%, in favour of the majority spin."]}, "run_times": {"this_property": ["r²SCAN single point with band energies, 25 runs (19 atoms, 400 k-points, spin-polarised): from 1.7 min (bands at 213 k-points) to 6.2 min (bands at 160 k-points) on 16 vCPUs, summing to 88 min.", "BoltzTraP2, band interpolation and Boltzmann transport, 5 runs (19 atoms): from 4 s (26 bands, 50 irreducible k-points) to 31 s (27 bands, 2,128 irreducible k-points) on 4 vCPUs (AMD EPYC), summing to 56 s.", "Together these used 23 vCPU-hours."]}}